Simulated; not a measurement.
{"formula": "Ba2CeZnS5", "space_group": "Cmc2_1", "property": "spin–orbit splittings at the band edges", "method": {"name": "r²SCAN with spin–orbit coupling", "program": "dft", "known_error": "In our tests on 11 semiconductors with no atom heavier than tellurium, r²SCAN's split-off energies were typically 5% under the measured ones (in Carrier and Wei, arXiv:cond-mat/0403409), while its gaps are usually too narrow, and its spin splittings have had only one test against measurement (Sakano et al., arXiv:1205.3005)."}, "notes": ["The bands, and so the gap, were made self-consistent with spin–orbit coupling, with no atom moved.", "Coordinates of k are in the reciprocal axes of the conventional cell.", "The remaining notes are on the crystal's structure and ground state.", "r²SCAN leaves the 4f electron of trivalent Ce at the Fermi level, which can make an insulator a metal. A partly filled 4f shell has several states in r²SCAN, and a calculation can end in one that is up to 0.1 eV per atom above the lowest."], "caution": "The crystal's structure or ground state is in some doubt; see the notes after the results.", "structure": {"cell": {"a": 4.146, "b": 17.773, "c": 12.739}, "sites": [["Ba", "4a", 0, 0.1117, 0], ["Ba", "4a", 0, 0.1236, 0.3636], ["Ce", "4a", 0, 0.2007, 0.6684], ["Zn", "4a", 0, 0.4457, 0.2543], ["S", "4a", 0, 0.0465, 0.6601], ["S", "4a", 0, 0.2946, 0.0281], ["S", "4a", 0, 0.3116, 0.3129], ["S", "4a", 0, 0.3486, 0.6796], ["S", "4a", 0, 0.498, 0.9132]], "relaxed_in": "r²SCAN+rVV10", "starting_structure": "a calculated one from the Alexandria database"}, "values": {"r²SCAN_gap_without_the_coupling_eV": 0.96, "r²SCAN_gap_with_the_coupling_eV": 0.82, "valence_top_at": "Γ", "conduction_bottom_at": "near k = (0.5, 0.17, 0.17)", "valence_spin_splitting_meV": 0, "valence_spin_splitting_coefficient_α_eV_Å": "under 0.05", "conduction_spin_splitting_meV": 1}, "ground_state": {"method": "r²SCAN+rVV10", "program": "dft", "energy_above_hull_meV_per_atom": 10, "magnetic_order": "none"}, "notes_on_the_results": {"notes": ["Without the coupling, neither edge is a threefold level that lies clear of the other bands, so no split-off energy is given.", "Spins at the valence edge: the band's two branches lie within 1 meV of each other. Near Γ they have no splitting that is linear in k, or one with a coefficient under 0.05 eV Å. The fit gives about 0.029, which is too small to be resolved here.", "Spins at the conduction edge: the band's two branches lie within 1 meV of each other. At the zone-boundary point k = (0.5, 0.5, 0) the level is fourfold, or nearly, so no one linear coefficient describes it.", "The remaining notes are on the crystal's structure and ground state.", "At its size, the gap in r²SCAN+rVV10 is typically 20 to 40% too narrow, by our tests, and can be under half the real one.", "Its Ce comes out tetravalent, with no moment, which is doubtful in a compound without N, O, F or Cl: in our tests Ce was trivalent in all 30 such compounds that had a gap and a measured structure, though most of their formulas ask for that. So the real crystal, if it exists, may have moments on Ce, and then a narrower gap or none, whatever the method's usual error."]}, "run_times": {"this_property": ["r²SCAN single point (18 atoms, 24 k-points): 34 s on 4 vCPUs (Intel Xeon).", "r²SCAN single point (18 atoms, 120 k-points): 52 s on 16 vCPUs (Intel Xeon).", "r²SCAN single point with band energies, 2 runs (18 atoms, 81 k-points): 17 s (bands at 14 k-points) and 33 s (bands at 69 k-points) on 16 vCPUs (Intel Xeon).", "r²SCAN+SOC single point with band energies (18 atoms, 40 k-points, with a search for the band edges over many further k-points): 2.6 min on 16 vCPUs (Intel Xeon).", "Together these used 71 vCPU-minutes."]}}